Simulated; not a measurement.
{"formula": "LiPbGdSe3", "space_group": "C2/m", "property": "magnetic ground state among collinear orders", "method": {"name": "r²SCAN+rVV10", "program": "dft", "known_error": "On compounds whose moments are Gd's in our tests, it told rightly whether a magnet has a net moment or is an antiferromagnet in 74 of 88, and gave a net moment to 14 of the 68 antiferromagnets. Its competing phases and elements may have used any of our builds. Put on one zero, their energies agreed within 0.13 meV per atom in nine of ten, but about one magnetic run in fifty ended in another state."}, "notes": ["The moments are spins alone, and a site's is that within a sphere whose radius is about 0.4 of its atom's shortest bond.", "The values with spin–orbit coupling rest on a further run, with no atom moved and the spins started along c. All the others leave it out.", "Without spin–orbit coupling, the gap in r²SCAN+rVV10 of a compound of Pb, Bi or Po can be far wider than the real one, as it is in PbTe and Bi₂Te₃.", "With spin–orbit coupling a gap in r²SCAN+rVV10 is usually too narrow, so it needn't be nearer the real one than the gap without."], "caution": "Some of these results are doubtful; see the notes after them.", "structure": {"cell": {"a": 17.71, "b": 4.093, "c": 8.638, "beta": 104.02}, "sites": [["Li", "4i", -0.0005, 0, 0.6968], ["Pb", "4i", 0.3675, 0, 0.937], ["Gd", "4i", 0.3342, 0, 0.4096], ["Se", "2a", 0, 0, 0], ["Se", "2d", 0, 0.5, 0.5], ["Se", "4i", 0.1666, 0, 0.3553], ["Se", "4i", 0.1754, 0, 0.8232]], "relaxed_in": "r²SCAN+rVV10", "starting_structure": "a calculated one from the Open Quantum Materials Database"}, "values": {"magnetic_order": "antiferromagnetic", "kind_of_order_is_decided_in_this_method": true, "net_moment_μB_per_formula_unit": 0.0, "site_moments_μB": {"Gd": [6.98, -6.98]}, "with_spin_orbit": {"sizes_of_spin_moments_μB": {"Gd": 6.96}}, "without_it_on_the_same_k_points": {"sizes_of_spin_moments_μB": {"Gd": 6.98}}, "list_of_orders": [{"order": "the ground state's order (spins opposed in none of the Gd–Gd pairs at 4.09 Å, all at 4.22 Å, all at 5.70 Å and none at 7.27 Å)", "energy_meV_per_magnetic_atom": -2.7}, {"order": "spins opposed in all of the Gd–Gd pairs at 4.09 Å, half at 4.22 Å, all at 5.70 Å and half at 7.27 Å", "energy_meV_per_magnetic_atom": -2.6}, {"order": "spins opposed in none of the Gd–Gd pairs at 4.09 Å, all at 4.22 Å, all at 5.70 Å and all at 7.27 Å", "energy_meV_per_magnetic_atom": -2.4}, {"order": "spins opposed in none of the Gd–Gd pairs at 4.09 Å, all at 4.22 Å, none at 5.70 Å and none at 7.27 Å", "energy_meV_per_magnetic_atom": -1.7}, {"order": "parallel spins", "energy_meV_per_magnetic_atom": 0}]}, "ground_state": {"method": "r²SCAN+rVV10", "program": "dft", "energy_above_hull_meV_per_atom": 41}, "notes_on_the_results": {"notes": ["By their coarse meshes of k-points, the list's energies can be several meV off.", "Spins are parallel out to 4.09 Å, and opposed in all of the Gd–Gd pairs at 4.22 Å and in all at 5.70 Å. The spins form (001) layers 1.5 to 6.9 Å apart, two up and two down. The pairs that Se bridges at over 140° are Gd–Se–Gd at 5.70 Å (180°), all opposed.", "This is the lowest state found from ten collinear starts. The list's distances and energies, per Gd, are from rougher runs with fewer k-points, on the structure relaxed from parallel spins. With the full k-points, and relaxed only where that promised a gain, this state lies 2.7 meV per Gd below parallel spins. Relaxing this order promised next to no gain, so its structure is the one to which the parallel start relaxed. The list leaves out further states, from −1.7 up.", "The ground state's band edges weren't searched for again with spin–orbit coupling, so its gap with that may be too wide."]}}